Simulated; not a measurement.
{"formula": "BOS", "space_group": "P1", "property": "Bader charges", "method": {"name": "r²SCAN+rVV10, with Bader's analysis of the density", "program": "our DFT code", "known_error": "In our tests on over 100 crystals, our DFT code's and VASP's mean charges of an element differed by 0.01 e in the median, and by about 0.3 e at most, in perchlorates, where our DFT code's match a calculation with all the electrons."}, "notes": ["A Bader charge is not an oxidation state: in a salt it's usually smaller, and in an alloy it also counts how the atoms share the space.", "Our own script averages the atoms' charges, and gives any maximum of the density on a bond between two like atoms of a non-metal or metalloid to those atoms.", "The remaining notes are on the crystal's structure and ground state.", "The gap in r²SCAN+rVV10 is typically 20 to 30% too narrow, by our tests."], "structure": {"cell": {"a": 4.813, "b": 4.679, "c": 4.582, "alpha": 97.97, "beta": 90.91, "gamma": 119.95}, "sites": [["B", "1a", 0, 0, 0], ["B", "1a", 0.4852, 0.9869, 0.0097], ["O", "1a", 0.3046, 0.1169, 0.1315], ["O", "1a", 0.7969, 0.1023, 0.1164], ["S", "1a", 0.2837, 0.6458, 0.6926], ["S", "1a", 0.8724, 0.684, 0.6637]], "relaxed_in": "r²SCAN+rVV10", "starting_structure": "a calculated one from the Alexandria database"}, "values": {"mean_charges_e": {"B": 2.23, "O": -1.63, "S": -0.6}, "mean_basin_volumes_Å3": {"B": 2.4, "O": 16.3, "S": 25.4}}, "ground_state": {"method": "r²SCAN+rVV10", "program": "our DFT code", "energy_above_hull_meV_per_atom": 87, "magnetic_order": "none"}, "run_times": {"this_property": ["Our DFT code, r²SCAN+rVV10 single point with Bader charges (6 atoms, 448 k-points): 10 s on 16 vCPUs (AMD EPYC)."]}}